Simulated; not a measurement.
{"series": "Loss of a proton from Zr(IV) with n × glycinate, at a net charge of 0", "what_changes": "the number of ligands, n", "about": "These values are gathered from the members' own records, and the series may have further members that aren't given here. A pair of members is compared in the methods that have both. The methods disagree on it if two put it in opposite orders, each by more than any stated margin, and it's otherwise too close to tell if one is within that margin. Signs are counted likewise. A percentage is null where the mean size is within the margin. Agreement between methods doesn't show that they're right.", "quantities": [{"quantity": "pKa, with 12 outer waters", "methods_and_checks": ["Single points in def2-TZVPD and SMD water, with any CCSD(T) in a local approximation (DLPNO) and near its basis limit, on B3LYP-D4's structures and vibrations of the lowest forms that a learned potential proposed, at 25 °C. Any CCSD(T) has ωB97M-V's outer waters. All methods share their arrangements, which scatter by about 6 kJ/mol a solute, so small differences between members may be chance. Against 183 pKa values of complexes and oxoacids that were measured, or follow from measured constants, ωB97M-V's values with 12 outer waters were 1.6 powers of ten off on average (26% of their mean size), with a mean error of −0.3. The other methods' average misses were: PBE0-D3(BJ) 2.2, r²SCAN-D4 2.6, CCSD(T) 2.1 (on 81). Between like-charged cases that differ only in the ion or the ligand, the 1548 changes were off by 55% of their measured mean size, and 90% of the 1221 of a power of ten or more had the right sign. Within one oxidation state, the 563 changes were off by 80% of their measured mean size, and 85% of the 362 of a power of ten or more had the right sign. The check of ωB97M-V, whose marks were 2 powers of ten, 50% and 85%, was missed. "], "members": [{"member": "n = 1", "note": "[Zr(C₂H₄NO₂)(OH)₃(H₂O)] ⇌ [Zr(C₂H₄NO₂)(OH)₄]⁻ + H⁺.", "ωB97M-V": 7.6, "PBE0-D3(BJ)": 7.0, "r²SCAN-D4": 6.1, "CCSD(T)": 8.2}, {"member": "n = 2", "note": "[Zr(C₂H₄NO₂)₂(OH)₂(H₂O)₂] ⇌ [Zr(C₂H₄NO₂)₂(OH)₃]⁻ + H₂O + H⁺.", "ωB97M-V": 6.7, "PBE0-D3(BJ)": 4.1, "r²SCAN-D4": 5.3}], "agreement": {"margin": 0.5, "all methods": {"on_each_member's_sign": {"agree": 2, "disagree": 0}, "on_each_pair's_order": {"agree": 1, "disagree": 0}}, "PBE0-D3(BJ) against ωB97M-V": {"on_each_member's_sign": {"agree": 2, "disagree": 0}, "on_each_pair's_order": {"agree": 1, "disagree": 0}, "mean_difference": -1.6, "mean_absolute_difference_as_percent_of_the_mean_size": 22.4, "mean_absolute_difference_in_changes_between_members_as_percent_of_their_mean_size": 222.2}, "r²SCAN-D4 against ωB97M-V": {"on_each_member's_sign": {"agree": 2, "disagree": 0}, "on_each_pair's_order": {"agree": 1, "disagree": 0}, "mean_difference": -1.45, "mean_absolute_difference_as_percent_of_the_mean_size": 20.3, "mean_absolute_difference_in_changes_between_members_as_percent_of_their_mean_size": 11.1}}}, {"quantity": "pKa, with no outer waters", "methods_and_checks": ["Single points in def2-TZVPD and SMD water, with any CCSD(T) in a local approximation (DLPNO) and near its basis limit, on B3LYP-D4's structures and vibrations of the lowest forms that a learned potential proposed, at 25 °C. Each species' form was chosen by ωB97M-V, allowing for outer waters, and so needn't be its lowest without them, or in another method. Against 184 pKa values of complexes and oxoacids that were measured, or follow from measured constants, ωB97M-V's values with no outer waters were 3.7 powers of ten off on average (61% of their mean size), with a mean error of −1.6. The other methods' average misses were: PBE0-D3(BJ) 3.7, r²SCAN-D4 3.6, LC-ωPBE-D3(BJ) 3.8, CCSD(T) 4.3 (on 98). Between like-charged cases that differ only in the ion or the ligand, the 1583 changes were off by 91% of their measured mean size, and 87% of the 1256 of a power of ten or more had the right sign. Within one oxidation state, the 564 changes were off by 118% of their measured mean size, and 85% of the 363 of a power of ten or more had the right sign. The check of ωB97M-V, whose marks were 2 powers of ten, 50% and 85%, was missed. "], "members": [{"member": "n = 1", "note": "[Zr(C₂H₄NO₂)(OH)₃(H₂O)] ⇌ [Zr(C₂H₄NO₂)(OH)₄]⁻ + H⁺.", "ωB97M-V": 6.9, "PBE0-D3(BJ)": 9.8, "r²SCAN-D4": 8.4, "LC-ωPBE-D3(BJ)": 9.7, "CCSD(T)": 9.1}, {"member": "n = 2", "note": "[Zr(C₂H₄NO₂)₂(OH)₂(H₂O)] ⇌ [Zr(C₂H₄NO₂)₂(OH)₃]⁻ + H⁺.", "ωB97M-V": 4.6, "PBE0-D3(BJ)": 7.7, "r²SCAN-D4": 6.3, "LC-ωPBE-D3(BJ)": 7.4, "CCSD(T)": 7.2}], "agreement": {"margin": 0.5, "all methods": {"on_each_member's_sign": {"agree": 2, "disagree": 0}, "on_each_pair's_order": {"agree": 1, "disagree": 0}}, "PBE0-D3(BJ) against ωB97M-V": {"on_each_member's_sign": {"agree": 2, "disagree": 0}, "on_each_pair's_order": {"agree": 1, "disagree": 0}, "mean_difference": 3.0, "mean_absolute_difference_as_percent_of_the_mean_size": 52.2, "mean_absolute_difference_in_changes_between_members_as_percent_of_their_mean_size": 8.7}, "r²SCAN-D4 against ωB97M-V": {"on_each_member's_sign": {"agree": 2, "disagree": 0}, "on_each_pair's_order": {"agree": 1, "disagree": 0}, "mean_difference": 1.6, "mean_absolute_difference_as_percent_of_the_mean_size": 27.8, "mean_absolute_difference_in_changes_between_members_as_percent_of_their_mean_size": 8.7}, "LC-ωPBE-D3(BJ) against ωB97M-V": {"on_each_member's_sign": {"agree": 2, "disagree": 0}, "on_each_pair's_order": {"agree": 1, "disagree": 0}, "mean_difference": 2.8, "mean_absolute_difference_as_percent_of_the_mean_size": 48.7, "mean_absolute_difference_in_changes_between_members_as_percent_of_their_mean_size": 0.0}, "CCSD(T) against ωB97M-V": {"on_each_member's_sign": {"agree": 2, "disagree": 0}, "on_each_pair's_order": {"agree": 1, "disagree": 0}, "mean_difference": 2.4, "mean_absolute_difference_as_percent_of_the_mean_size": 41.7, "mean_absolute_difference_in_changes_between_members_as_percent_of_their_mean_size": 17.4}}}]}